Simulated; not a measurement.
{"formula": "ZnGaAlTe4", "space_group": "I-4", "property": "dielectric response", "method": {"name": "r²SCAN perturbation theory for the field, and r²SCAN+rVV10 finite displacements for the vibrations, at 0 K", "program": "dft", "known_error": "In our tests against measurements, in r²SCAN, electronic permittivities of main-group and closed-shell compounds were typically 4% too high (65 crystals), and static ones under 20 were 4% off (85, mostly measured at room temperature)."}, "notes": ["In our tests on crystals that have gaps under 1.5 eV and no Pb or Bi, the electronic permittivity was up to 40% off.", "The indices and the reflectance, at normal incidence, hold well below the gap and above the vibrations, and the polarisability is by Clausius and Mossotti's relation. A single permittivity is a mean over directions, and the single index and the reflectance follow from the mean electronic permittivity. The principal indices are listed lowest first, and the birefringence is their spread.", "Tensors have x along a and y in the plane of a and b, and a Born tensor is that of the atom at its site's listed position, with a row for each direction of the field.", "The listed frequencies are harmonic, at Γ and transverse, with each degenerate set given once. Stability away from Γ wasn't calculated.", "The static permittivity is for a cell that keeps its shape, so it leaves out any part from a piezoelectric strain.", "The values leave out spin–orbit coupling.", "The remaining notes are on the crystal's structure and ground state.", "The gap in r²SCAN+rVV10 is typically 20 to 30% too narrow, by our tests.", "With spin–orbit coupling a gap in r²SCAN+rVV10 is usually too narrow, so it needn't be nearer the real one than the gap without."], "structure": {"cell": {"a": 5.988, "c": 11.8}, "sites": [["Zn", "2a", 0, 0, 0], ["Ga", "2b", 0, 0, 0.5], ["Al", "2c", 0, 0.5, 0.25], ["Te", "8g", 0.2336, 0.2634, 0.6335]], "relaxed_in": "r²SCAN+rVV10", "starting_structure": "a calculated one, made by putting other elements into a structure from the Materials Project or the Crystallography Open Database and relaxing it with the learned potential PET-OMat"}, "values": {"static_permittivity": 10.7, "electronic_permittivity": 8.27, "ionic_permittivity": 2.46, "refractive_index": 2.88, "principal_refractive_indices": [2.871, 2.871, 2.887], "birefringence": 0.016, "reflectance_below_the_gap": 0.234, "electronic_polarisability_Å3_per_formula_unit": 35.8, "static_permittivity_tensor": [[10.6, 0, 0], [0, 10.6, 0], [0, 0, 10.9]], "electronic_permittivity_tensor": [[8.24, 0, 0], [0, 8.24, 0], [0, 0, 8.34]], "born_charges_e": [{"site": "Zn", "mean": 2.06, "tensor": [[2.17, -0.27, 0], [0.27, 2.17, 0], [0, 0, 1.85]]}, {"site": "Ga", "mean": 2.53, "tensor": [[2.56, 0.41, 0], [-0.41, 2.56, 0], [0, 0, 2.46]]}, {"site": "Al", "mean": 2.4, "tensor": [[2.19, -0.24, 0], [0.24, 2.19, 0], [0, 0, 2.83]]}, {"site": "Te", "mean": -1.75, "tensor": [[-1.87, -0.42, -0.4], [-0.47, -1.59, 0.4], [-0.4, 0.49, -1.79]]}], "infrared_active_frequencies_cm-1": [63, 75, 83, 103, 165, 182, 197, 213, 284, 317], "permittivity_that_each_adds": [0.16, 0.01, 0.04, 0.05, 0.51, 0.17, 0.55, 0.39, 0.23, 0.34], "other_optical_frequencies_cm-1": [107, 132, 147], "highest_polar_longitudinal_frequency_cm-1": 327}, "ground_state": {"method": "r²SCAN+rVV10", "program": "dft", "energy_above_hull_meV_per_atom": 1, "magnetic_order": "none"}, "notes_on_the_results": {"notes": ["Of the 2.46 that the ions add to the mean permittivity, 0.55 comes from the vibration at 197 cm⁻¹ (kinetic energy 68% Ga and 31% Te), 0.51 from that at 165 cm⁻¹ (66% Zn and 33% Te) and 0.39 from that at 213 cm⁻¹ (65% Ga and 30% Te). The lowest vibration that adds 0.1 or more is at 63 cm⁻¹ (77% Te and 14% Zn), and adds 0.16. The polar vibrations' mean frequency, weighted by what each adds and taken over inverse squares, is 153 cm⁻¹.", "The lowest optical vibration's kinetic energy is 77% Te and 14% Zn, and the highest one's 88% Al and 11% Te."]}, "run_times": {"this_property": ["r²SCAN+rVV10 finite-difference Γ-point phonons with their ground state (7 atoms, 75 k-points): 22 s on 16 vCPUs (AMD EPYC).", "r²SCAN DFPT permittivity and Born charges with their ground state (7 atoms, 75 k-points, 7×7×7 k-mesh for the density and further k-points of its own for the field's response): 31 s on 16 vCPUs (AMD EPYC).", "Together these used 14 vCPU-minutes."]}}